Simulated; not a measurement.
{"formula": "In5Bi", "space_group": "C2/m", "property": "electric field gradients and quadrupole couplings", "method": {"name": "r²SCAN", "program": "dft", "known_error": "In our tests on 74 crystals, 83 quadrupole couplings of various elements lay typically 10% from the measured ones, and within 25% four times in five, though small ones can be far off."}, "notes": ["The gradients are for atoms at rest. Vzz is the tensor's principal value of largest size. A coupling is the size of eQVzz/h, for the isotope's tabulated quadrupole moment Q (Stone, IAEA, INDC(NDS)-0833, 2021, and for Bi arXiv:2503.19488). A site's number counts its element's sites in the structure's order. The gradients are calculated with harder PAW data than usual, which can change the gradients at elements other than Bi by about a tenth.", "Spin–orbit coupling is left out, which can move the gradients at and beside In and Bi. In our tests it moved some heavy elements' by next to nothing, and Bi's in Bi₂Se₃ by over half."], "caution": "Some of these results are doubtful; see the notes after them.", "structure": {"cell": {"a": 10.648, "b": 5.717, "c": 6.164, "beta": 116.2}, "sites": [["In", "2a", 0, 0, 0], ["In", "4i", 0.3297, 0, 0.3264], ["In", "4i", 0.3389, 0, 0.8325], ["Bi", "2c", 0, 0, 0.5]], "relaxed_in": "r²SCAN", "starting_structure": "a calculated one from the Alexandria database"}, "values": {"sites": {"In1": {"Vzz_1e21_V_per_m2": -5.35, "asymmetry": 0.63, "isotope": "115In", "quadrupole_coupling_size_MHz": 99.9, "highest_NQR_line_MHz": 16.1}, "In2": {"Vzz_1e21_V_per_m2": -9.04, "asymmetry": 0.32, "isotope": "115In", "quadrupole_coupling_size_MHz": 169, "highest_NQR_line_MHz": 27.9}, "In3": {"Vzz_1e21_V_per_m2": -7.77, "asymmetry": 0.43, "isotope": "115In", "quadrupole_coupling_size_MHz": 145, "highest_NQR_line_MHz": 23.8}, "Bi": {"Vzz_1e21_V_per_m2": -22.3, "asymmetry": 0.25, "Vzz_axis": "at 13° to its shortest bond (to In)", "isotope": "209Bi", "quadrupole_coupling_size_MHz": 227, "highest_NQR_line_MHz": 37.7}}}, "ground_state": {"method": "r²SCAN", "program": "dft", "energy_above_hull_meV_per_atom": 41, "magnetic_order": "none"}, "notes_on_the_results": {"notes": ["At Bi, a coarser mesh of k-points changes the gradient by 13%.", "By Löwdin's projections, Bi's p orbital along the axis of Vzz holds 1.06 electrons, and the two across it 0.99 each on average. These counts move charge from anions to cations, so they compare only between sites with like neighbours, and to about 0.03 electron. In our tests an imbalance of under 0.2 electron followed the gradient poorly.", "At In1, In2 and In3, a coarser mesh of k-points may change the gradient by up to a quarter, or by 0.04 × 10²¹ V/m² where it is small.", "The remaining notes are on the crystal's structure and ground state.", "The crystal's relaxation moved far from the starting structure."]}, "run_times": {"this_property": ["r²SCAN single point with electric field gradients, 2 runs (6 atoms, 800 eV cutoff): 37 s (2,352 k-points) and 65 s (1,210 k-points) on 16 vCPUs.", "r²SCAN single point (6 atoms, 560 k-points): 34 s on 4 vCPUs (Intel Xeon).", "Together these used 29 vCPU-minutes."]}}